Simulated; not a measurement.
{"material": "amorphous Hf₀.₉Sr₀.₁O₁.₆₃N₀.₁₈ on 4H-SiC", "family": "amorphous insulators on GaN and silicon carbide", "design": {"channel": "4H-SiC", "host": "Hf", "guest": "Sr", "share": 0.1, "nitrogen": 0.1}, "what": "one periodic stack of amorphous Hf₀.₉Sr₀.₁O₁.₆₃N₀.₁₈ and 4H-SiC(0001), with two interfaces", "formula": "Hf31Sr3C120H24N8O65Si120", "method": "Quenched from the melt with the learned potential PET-MAD, and partly relaxed in r²SCAN with the channel's inner planes held. The barriers use this stack's line-up, HSE06 edges for the channel, and dielectric-dependent PBE0 edges for the vibrating glass. The channel is two mirrored halves, whose backs are capped with hydrogen and face each other across a gap.", "check_against_measurements": {"summary": "Barriers for holes were compared with 18 photoemission values from three groups, mostly of simple oxides on GaN. A change of insulator within one group's values was 0.63 eV off, against 1.03 eV for predicting no change, but among the metal oxides alone it was hardly better than predicting no change. Barriers for electrons failed the same check (1.6 eV off, no better than no change), and oxynitrides, the interface's own dipole and the other properties are unchecked.", "properties": {"barrier for holes": {"bar": "missed, with an error in a change of 0.63 eV, where 0.5 was allowed and predicting no change gives 1.03", "least_change_taken_as_resolved": "0.65 eV"}}, "failed": {"barrier for electrons": "an error in a change of 1.63 eV, against a bar of 0.50 and 1.60 for predicting no change"}}, "known_limit": "Against 12 measured cases on GaN and SiC, ten of this method's conduction edges were within about 0.8 eV, as often high as low. MgO's was about 3 eV too low, and that of an oxide of Al and Ti 1.5 eV too high. So a change in the barrier for electrons between insulators was no better than predicting none.", "caveats": ["By our own rule, a cell is partly crystallised if its cations' strongest Bragg peak is over half a perfect crystal's. Glassy ones have 0.15 to 0.4 of it, and some lie between.", "The hybrid's gaps of these glasses can miss those of real films by about 2 eV either way. Silica's is 9.9 eV against a measured 8.9 (Afanas'ev and Stesmans, 2000), and MgO's barriers on GaN are 2.3 eV for holes and 0.1 for electrons, against a measured 1.2 and 2.8 (Supardan and colleagues, 2019)."], "against_photoemission": "This very pair wasn't compared. In the check's HfO₂ on 4H-SiC, the insulator's conduction edge over the channel's valence edge is 0.23 eV above one group's measured value, and the barrier for holes is 0.57 eV above one group's measured value. Nitrogen moves the valence edge, and this design may miss by another amount.", "quench_ps": 13.8, "partly_crystallised": false, "strongest_bragg_peak_of_the_cations": 0.308, "barriers_ev": {"electrons": 0.629, "holes": 1.516}, "r2scan_gap_at_one_k_point_ev": 2.444, "largest_force_left_ev_angstrom": 0.297, "structure_from_learned_potential": {"lattice_angstrom": [[9.228, 5.328, 0.0], [-9.228, 5.328, 0.0], [0.0, 0.0, 44.559]], "sites_fractional": [["Si", 0.9993, 0.5001, 0.6148], ["Si", 0.1658, 0.8328, 0.6146], ["Si", 0.9941, 0.9994, 0.6133], ["Si", 0.1705, 0.332, 0.6144], ["Si", 0.3278, 0.661, 0.6189], ["Si", 0.3322, 0.1637, 0.6144], ["Si", 0.5057, 0.5061, 0.6164], ["Si", 0.6641, 0.8336, 0.6153], ["Si", 0.5088, 0.0011, 0.618], ["Si", 0.668, 0.3341, 0.6175], ["Si", 0.8337, 0.6683, 0.6139], ["Si", 0.8381, 0.1726, 0.6134], ["C", 0.1661, 0.6664, 0.6018], ["C", 0.3372, 0.9986, 0.6025], ["C", 0.1657, 0.1639, 0.6005], ["C", 0.3362, 0.5013, 0.6021], ["C", 0.4951, 0.8297, 0.6025], ["C", 0.4993, 0.334, 0.6025], ["C", 0.6688, 0.6692, 0.6006], ["C", 0.8305, 0.001, 0.6001], ["C", 0.668, 0.1683, 0.6014], ["C", 0.8335, 0.5007, 0.6014], ["C", 0.0003, 0.8346, 0.6005], ["C", 0.0053, 0.3376, 0.6005], ["Si", 0.167, 0.6667, 0.5589], ["Si", 0.3348, 0.9997, 0.5591], ["Si", 0.1666, 0.1664, 0.5582], ["Si", 0.3344, 0.5011, 0.5592], ["Si", 0.4984, 0.8325, 0.5596], ["Si", 0.4999, 0.3336, 0.5593], ["Si", 0.6667, 0.667, 0.5584], ["Si", 0.8323, 0.9999, 0.5581], ["Si", 0.6662, 0.1666, 0.559], ["Si", 0.833, 0.4997, 0.5587], ["Si", 0.9999, 0.8333, 0.5581], ["Si", 0.001, 0.3346, 0.5582], ["C", 0.1667, 0.5, 0.5445], ["C", 0.3333, 0.8333, 0.5445], ["C", 0.1667, 1.0, 0.5445], ["C", 0.3333, 0.3333, 0.5445], ["C", 0.5, 0.6667, 0.5445], ["C", 0.5, 0.1667, 0.5445], ["C", 0.6667, 0.5, 0.5445], ["C", 0.8333, 0.8333, 0.5445], ["C", 0.6667, 1.0, 0.5445], ["C", 0.8333, 0.3333, 0.5445], ["C", 0.0, 0.6667, 0.5445], ["C", 0.0, 0.1667, 0.5445], ["Si", 0.1667, 0.5, 0.502], ["Si", 0.3333, 0.8333, 0.502], ["Si", 0.1667, 1.0, 0.502], ["Si", 0.3333, 0.3333, 0.502], ["Si", 0.5, 0.6667, 0.502], ["Si", 0.5, 0.1667, 0.502], ["Si", 0.6667, 0.5, 0.502], ["Si", 0.8333, 0.8333, 0.502], ["Si", 0.6667, 1.0, 0.502], ["Si", 0.8333, 0.3333, 0.502], ["Si", 0.0, 0.6667, 0.502], ["Si", 0.0, 0.1667, 0.502], ["C", 0.1667, 0.6667, 0.4878], ["C", 0.3333, 0.0, 0.4878], ["C", 0.1667, 0.1667, 0.4878], ["C", 0.3333, 0.5, 0.4878], ["C", 0.5, 0.8333, 0.4878], ["C", 0.5, 0.3333, 0.4878], ["C", 0.6667, 0.6667, 0.4878], ["C", 0.8333, 0.0, 0.4878], ["C", 0.6667, 0.1667, 0.4878], ["C", 0.8333, 0.5, 0.4878], ["C", 0.0, 0.8333, 0.4878], ["C", 0.0, 0.3333, 0.4878], ["Si", 0.1667, 0.6667, 0.4455], ["Si", 0.3333, 0.0, 0.4455], ["Si", 0.1667, 0.1667, 0.4455], ["Si", 0.3333, 0.5, 0.4455], ["Si", 0.5, 0.8333, 0.4455], ["Si", 0.5, 0.3333, 0.4455], ["Si", 0.6667, 0.6667, 0.4455], ["Si", 0.8333, 0.0, 0.4455], ["Si", 0.6667, 0.1667, 0.4455], ["Si", 0.8333, 0.5, 0.4455], ["Si", 0.0, 0.8333, 0.4455], ["Si", 0.0, 0.3333, 0.4455], ["C", 1.0, 0.5, 0.4315], ["C", 0.1667, 0.8333, 0.4315], ["C", 0.0, 0.0, 0.4315], ["C", 0.1667, 0.3333, 0.4315], ["C", 0.3333, 0.6667, 0.4315], ["C", 0.3333, 0.1667, 0.4315], ["C", 0.5, 0.5, 0.4315], ["C", 0.6667, 0.8333, 0.4315], ["C", 0.5, 1.0, 0.4315], ["C", 0.6667, 0.3333, 0.4315], ["C", 0.8333, 0.6667, 0.4315], ["C", 0.8333, 0.1667, 0.4315], ["Si", 1.0, 0.5, 0.389], ["Si", 0.1667, 0.8333, 0.389], ["Si", 0.0, 0.0, 0.389], ["Si", 0.1667, 0.3333, 0.389], ["Si", 0.3333, 0.6667, 0.389], ["Si", 0.3333, 0.1667, 0.389], ["Si", 0.5, 0.5, 0.389], ["Si", 0.6667, 0.8333, 0.389], ["Si", 0.5, 1.0, 0.389], ["Si", 0.6667, 0.3333, 0.389], ["Si", 0.8333, 0.6667, 0.389], ["Si", 0.8333, 0.1667, 0.389], ["C", 0.1667, 0.6667, 0.3748], ["C", 0.3333, 0.0, 0.3748], ["C", 0.1667, 0.1667, 0.3748], ["C", 0.3333, 0.5, 0.3748], ["C", 0.5, 0.8333, 0.3748], ["C", 0.5, 0.3333, 0.3748], ["C", 0.6667, 0.6667, 0.3748], ["C", 0.8333, 0.0, 0.3748], ["C", 0.6667, 0.1667, 0.3748], ["C", 0.8333, 0.5, 0.3748], ["C", 0.0, 0.8333, 0.3748], ["C", 0.0, 0.3333, 0.3748], ["H", 0.1667, 0.6667, 0.3508], ["H", 0.3333, 0.0, 0.3508], ["H", 0.1667, 0.1667, 0.3508], ["H", 0.3333, 0.5, 0.3508], ["H", 0.5, 0.8333, 0.3508], ["H", 0.5, 0.3333, 0.3508], ["H", 0.6667, 0.6667, 0.3508], ["H", 0.8333, 0.0, 0.3508], ["H", 0.6667, 0.1667, 0.3508], ["H", 0.8333, 0.5, 0.3508], ["H", 0.0, 0.8333, 0.3508], ["H", 0.0, 0.3333, 0.3508], ["Si", 0.9994, 0.5013, 0.0005], ["Si", 0.1674, 0.8345, 0.0004], ["Si", 0.0037, 0.0069, 0.9992], ["Si", 0.1678, 0.3358, 0.9996], ["Si", 0.3346, 0.6673, 0.9994], ["Si", 0.3356, 0.1689, 0.0], ["Si", 0.4996, 0.5004, 0.0007], ["Si", 0.6684, 0.8343, 0.9988], ["Si", 0.4997, 0.9999, 0.0003], ["Si", 0.6653, 0.3362, 0.0002], ["Si", 0.837, 0.6702, 0.0009], ["Si", 0.8353, 0.1702, 0.9995], ["C", 0.168, 0.6672, 0.0139], ["C", 0.3349, 0.0014, 0.0141], ["C", 0.1689, 0.1696, 0.0136], ["C", 0.333, 0.5016, 0.014], ["C", 0.5015, 0.8341, 0.0136], ["C", 0.5005, 0.335, 0.0145], ["C", 0.6678, 0.6686, 0.0139], ["C", 0.8345, 0.0027, 0.0131], ["C", 0.6672, 0.1683, 0.0133], ["C", 0.8327, 0.5013, 0.0144], ["C", 0.0029, 0.8391, 0.014], ["C", 0.0004, 0.3342, 0.014], ["Si", 0.1671, 0.6666, 0.0564], ["Si", 0.3337, 0.0002, 0.0565], ["Si", 0.1668, 0.167, 0.0563], ["Si", 0.3331, 0.5004, 0.0564], ["Si", 0.5003, 0.8334, 0.0563], ["Si", 0.5001, 0.3336, 0.0567], ["Si", 0.6669, 0.6673, 0.0564], ["Si", 0.8335, 0.0005, 0.0561], ["Si", 0.6669, 0.167, 0.0563], ["Si", 0.8328, 0.5002, 0.0567], ["Si", 0.0007, 0.8349, 0.0565], ["Si", 1.0, 0.3333, 0.0565], ["C", 0.1667, 0.5, 0.0705], ["C", 0.3333, 0.8333, 0.0705], ["C", 0.1667, 1.0, 0.0705], ["C", 0.3333, 0.3333, 0.0705], ["C", 0.5, 0.6667, 0.0705], ["C", 0.5, 0.1667, 0.0705], ["C", 0.6667, 0.5, 0.0705], ["C", 0.8333, 0.8333, 0.0705], ["C", 0.6667, 1.0, 0.0705], ["C", 0.8333, 0.3333, 0.0705], ["C", 0.0, 0.6667, 0.0705], ["C", 0.0, 0.1667, 0.0705], ["Si", 0.1667, 0.5, 0.113], ["Si", 0.3333, 0.8333, 0.113], ["Si", 0.1667, 1.0, 0.113], ["Si", 0.3333, 0.3333, 0.113], ["Si", 0.5, 0.6667, 0.113], ["Si", 0.5, 0.1667, 0.113], ["Si", 0.6667, 0.5, 0.113], ["Si", 0.8333, 0.8333, 0.113], ["Si", 0.6667, 1.0, 0.113], ["Si", 0.8333, 0.3333, 0.113], ["Si", 0.0, 0.6667, 0.113], ["Si", 0.0, 0.1667, 0.113], ["C", 0.1667, 0.6667, 0.1272], ["C", 0.3333, 0.0, 0.1272], ["C", 0.1667, 0.1667, 0.1272], ["C", 0.3333, 0.5, 0.1272], ["C", 0.5, 0.8333, 0.1272], ["C", 0.5, 0.3333, 0.1272], ["C", 0.6667, 0.6667, 0.1272], ["C", 0.8333, 0.0, 0.1272], ["C", 0.6667, 0.1667, 0.1272], ["C", 0.8333, 0.5, 0.1272], ["C", 0.0, 0.8333, 0.1272], ["C", 0.0, 0.3333, 0.1272], ["Si", 0.1667, 0.6667, 0.1695], ["Si", 0.3333, 0.0, 0.1695], ["Si", 0.1667, 0.1667, 0.1695], ["Si", 0.3333, 0.5, 0.1695], ["Si", 0.5, 0.8333, 0.1695], ["Si", 0.5, 0.3333, 0.1695], ["Si", 0.6667, 0.6667, 0.1695], ["Si", 0.8333, 0.0, 0.1695], ["Si", 0.6667, 0.1667, 0.1695], ["Si", 0.8333, 0.5, 0.1695], ["Si", 0.0, 0.8333, 0.1695], ["Si", 0.0, 0.3333, 0.1695], ["C", 1.0, 0.5, 0.1835], ["C", 0.1667, 0.8333, 0.1835], ["C", 0.0, 0.0, 0.1835], ["C", 0.1667, 0.3333, 0.1835], ["C", 0.3333, 0.6667, 0.1835], ["C", 0.3333, 0.1667, 0.1835], ["C", 0.5, 0.5, 0.1835], ["C", 0.6667, 0.8333, 0.1835], ["C", 0.5, 1.0, 0.1835], ["C", 0.6667, 0.3333, 0.1835], ["C", 0.8333, 0.6667, 0.1835], ["C", 0.8333, 0.1667, 0.1835], ["Si", 1.0, 0.5, 0.226], ["Si", 0.1667, 0.8333, 0.226], ["Si", 0.0, 0.0, 0.226], ["Si", 0.1667, 0.3333, 0.226], ["Si", 0.3333, 0.6667, 0.226], ["Si", 0.3333, 0.1667, 0.226], ["Si", 0.5, 0.5, 0.226], ["Si", 0.6667, 0.8333, 0.226], ["Si", 0.5, 1.0, 0.226], ["Si", 0.6667, 0.3333, 0.226], ["Si", 0.8333, 0.6667, 0.226], ["Si", 0.8333, 0.1667, 0.226], ["C", 0.1667, 0.6667, 0.2402], ["C", 0.3333, 0.0, 0.2402], ["C", 0.1667, 0.1667, 0.2402], ["C", 0.3333, 0.5, 0.2402], ["C", 0.5, 0.8333, 0.2402], ["C", 0.5, 0.3333, 0.2402], ["C", 0.6667, 0.6667, 0.2402], ["C", 0.8333, 0.0, 0.2402], ["C", 0.6667, 0.1667, 0.2402], ["C", 0.8333, 0.5, 0.2402], ["C", 0.0, 0.8333, 0.2402], ["C", 0.0, 0.3333, 0.2402], ["H", 0.1667, 0.6667, 0.2642], ["H", 0.3333, 0.0, 0.2642], ["H", 0.1667, 0.1667, 0.2642], ["H", 0.3333, 0.5, 0.2642], ["H", 0.5, 0.8333, 0.2642], ["H", 0.5, 0.3333, 0.2642], ["H", 0.6667, 0.6667, 0.2642], ["H", 0.8333, 0.0, 0.2642], ["H", 0.6667, 0.1667, 0.2642], ["H", 0.8333, 0.5, 0.2642], ["H", 0.0, 0.8333, 0.2642], ["H", 0.0, 0.3333, 0.2642], ["O", 0.4998, 0.9245, 0.8533], ["O", 0.3463, 0.9975, 0.9127], ["Hf", 0.7322, 0.0286, 0.6772], ["O", 0.4009, 0.5428, 0.8941], ["Hf", 0.0639, 0.556, 0.7569], ["O", 0.563, 0.5538, 0.7136], ["O", 0.6603, 0.332, 0.9628], ["O", 0.6412, 0.0536, 0.716], ["O", 0.4667, 0.2176, 0.7832], ["O", 0.9386, 0.8458, 0.8961], ["O", 0.4952, 0.8211, 0.9122], ["Hf", 0.6947, 0.9389, 0.746], ["O", 0.2677, 0.6022, 0.7655], ["N", 0.6824, 0.7683, 0.857], ["Hf", 0.86, 0.9619, 0.8662], ["O", 0.9957, 0.3313, 0.765], ["O", 0.8404, 0.6767, 0.6519], ["Sr", 0.1918, 0.9259, 0.8669], ["O", 0.831, 0.6336, 0.7085], ["Hf", 0.9299, 0.946, 0.799], ["O", 0.9993, 0.0174, 0.9613], ["O", 0.8493, 0.7259, 0.7993], ["Hf", 0.5549, 0.1482, 0.7529], ["O", 0.4054, 0.4461, 0.829], ["O", 0.7001, 0.8385, 0.7874], ["O", 0.314, 0.143, 0.652], ["Hf", 0.1399, 0.0181, 0.6761], ["O", 0.3698, 0.9958, 0.736], ["O", 0.2471, 0.4312, 0.7144], ["Hf", 0.2584, 0.526, 0.8096], ["N", 0.1414, 0.0589, 0.781], ["Hf", 0.1731, 0.9496, 0.7464], ["Hf", 0.2973, 0.8126, 0.9339], ["Hf", 0.9237, 0.2697, 0.8093], ["O", 0.6998, 0.5235, 0.839], ["O", 0.1725, 0.8295, 0.9641], ["Hf", 0.312, 0.2371, 0.8018], ["O", 0.57, 0.5469, 0.7717], ["Hf", 0.4999, 0.6345, 0.9335], ["Hf", 0.4457, 0.7232, 0.8645], ["O", 0.1008, 0.8519, 0.704], ["Hf", 0.8364, 0.3747, 0.9342], ["O", 0.9117, 0.0476, 0.7585], ["O", 0.0053, 0.9557, 0.8407], ["Hf", 0.7959, 0.6387, 0.8774], ["O", 0.3459, 0.1727, 0.9638], ["O", 0.2779, 0.3665, 0.7707], ["Sr", 0.3759, 0.8302, 0.6942], ["Hf", 0.6916, 0.6985, 0.6803], ["Hf", 0.9904, 0.6584, 0.6806], ["O", 0.773, 0.8912, 0.7064], ["O", 0.1545, 0.2153, 0.8961], ["Hf", 0.3383, 0.3364, 0.8728], ["O", 0.1599, 0.33, 0.9629], ["O", 0.8554, 0.1866, 0.6499], ["O", 0.4909, 0.4995, 0.9643], ["Hf", 0.6588, 0.0002, 0.9329], ["O", 0.6627, 0.1813, 0.9173], ["O", 0.2285, 0.5769, 0.8538], ["Hf", 0.4114, 0.5534, 0.7432], ["O", 0.172, 0.3239, 0.651], ["O", 0.499, 0.9951, 0.9625], ["O", 0.8414, 0.026, 0.9111], ["O", 0.9791, 0.2326, 0.7045], ["Sr", 0.491, 0.3256, 0.6841], ["O", 0.8792, 0.3804, 0.84], ["Hf", 0.0351, 0.5281, 0.8746], ["O", 0.6257, 0.3301, 0.7286], ["O", 0.5036, 0.7638, 0.7341], ["O", 0.8424, 0.4865, 0.7707], ["O", 0.5318, 0.5301, 0.653], ["Hf", 0.4765, 0.1899, 0.9305], ["O", 0.3054, 0.1751, 0.8449], ["O", 0.6704, 0.3406, 0.6531], ["O", 0.1794, 0.1203, 0.716], ["Hf", 0.8508, 0.8287, 0.9377], ["O", 0.1741, 0.6894, 0.9024], ["Hf", 0.7107, 0.5246, 0.7443], ["O", 0.3454, 0.6738, 0.9618], ["O", 0.8355, 0.1743, 0.9613], ["O", 0.9849, 0.9957, 0.6506], ["N", 0.6664, 0.8394, 0.6536], ["O", 0.8515, 0.6841, 0.9645], ["Hf", 0.0363, 0.2122, 0.9297], ["O", 0.0902, 0.7536, 0.7618], ["O", 0.9864, 0.3521, 0.9091], ["O", 0.0006, 0.5033, 0.6528], ["Hf", 0.1064, 0.412, 0.6814], ["O", 0.2998, 0.6403, 0.6553], ["N", 0.8339, 0.0644, 0.8284], ["Hf", 0.6155, 0.94, 0.8156], ["O", 0.0769, 0.569, 0.709], ["O", 0.6831, 0.6579, 0.9153], ["Hf", 0.892, 0.5686, 0.8163], ["O", 0.1158, 0.3115, 0.8217], ["O", 0.5347, 0.0046, 0.655], ["Hf", 0.6165, 0.6386, 0.8149], ["O", 0.4714, 0.3179, 0.9], ["N", 0.6518, 0.0689, 0.7794], ["O", 0.149, 0.8321, 0.6523], ["N", 0.9855, 0.6704, 0.8551], ["O", 0.8455, 0.5056, 0.9021], ["N", 0.4614, 0.7078, 0.8176], ["Hf", 0.0893, 0.2286, 0.742], ["O", 0.0711, 0.5447, 0.8038], ["O", 0.9848, 0.4928, 0.9643], ["N", 0.6723, 0.8364, 0.9595]]}, "structure_after_r2scan": {"lattice_angstrom": [[9.228, 5.328, 0.0], [-9.228, 5.328, 0.0], [0.0, 0.0, 44.559]], "sites_fractional": [["Si", 0.0012, 0.4999, 0.6143], ["Si", 0.1651, 0.8294, 0.6151], ["Si", 0.9966, 0.0, 0.6136], ["Si", 0.1694, 0.3341, 0.615], ["Si", 0.3324, 0.6646, 0.6171], ["Si", 0.3309, 0.1617, 0.6151], ["Si", 0.5031, 0.5024, 0.6161], ["Si", 0.6656, 0.8333, 0.6156], ["Si", 0.5095, 0.0006, 0.6179], ["Si", 0.6721, 0.3357, 0.6171], ["Si", 0.8329, 0.668, 0.6139], ["Si", 0.8378, 0.1716, 0.6144], ["C", 0.1667, 0.6661, 0.6011], ["C", 0.3364, 0.9971, 0.603], ["C", 0.1668, 0.1657, 0.601], ["C", 0.3358, 0.5001, 0.6017], ["C", 0.4993, 0.8323, 0.6017], ["C", 0.4998, 0.3316, 0.6029], ["C", 0.6676, 0.6675, 0.6007], ["C", 0.8326, 0.0017, 0.6007], ["C", 0.6692, 0.1685, 0.6017], ["C", 0.8353, 0.5021, 0.6011], ["C", 0.0008, 0.8343, 0.6008], ["C", 0.0035, 0.3356, 0.6005], ["Si", 0.1668, 0.6667, 0.5587], ["Si", 0.3344, 0.999, 0.5593], ["Si", 0.1668, 0.1668, 0.5585], ["Si", 0.334, 0.5002, 0.5591], ["Si", 0.4996, 0.8331, 0.5593], ["Si", 0.4998, 0.3328, 0.5594], ["Si", 0.6664, 0.6667, 0.5586], ["Si", 0.8326, 0.0001, 0.5585], ["Si", 0.6667, 0.1666, 0.5591], ["Si", 0.8335, 0.5002, 0.5587], ["Si", 0.0, 0.8332, 0.5584], ["Si", 0.0006, 0.3338, 0.5584], ["C", 0.1667, 0.5, 0.5445], ["C", 0.3333, 0.8333, 0.5445], ["C", 0.1667, 1.0, 0.5445], ["C", 0.3333, 0.3333, 0.5445], ["C", 0.5, 0.6667, 0.5445], ["C", 0.5, 0.1667, 0.5445], ["C", 0.6667, 0.5, 0.5445], ["C", 0.8333, 0.8333, 0.5445], ["C", 0.6667, 1.0, 0.5445], ["C", 0.8333, 0.3333, 0.5445], ["C", 0.0, 0.6667, 0.5445], ["C", 0.0, 0.1667, 0.5445], ["Si", 0.1667, 0.5, 0.502], ["Si", 0.3333, 0.8333, 0.502], ["Si", 0.1667, 1.0, 0.502], ["Si", 0.3333, 0.3333, 0.502], ["Si", 0.5, 0.6667, 0.502], ["Si", 0.5, 0.1667, 0.502], ["Si", 0.6667, 0.5, 0.502], ["Si", 0.8333, 0.8333, 0.502], ["Si", 0.6667, 1.0, 0.502], ["Si", 0.8333, 0.3333, 0.502], ["Si", 0.0, 0.6667, 0.502], ["Si", 0.0, 0.1667, 0.502], ["C", 0.1667, 0.6667, 0.4878], ["C", 0.3333, 0.0, 0.4878], ["C", 0.1667, 0.1667, 0.4878], ["C", 0.3333, 0.5, 0.4878], ["C", 0.5, 0.8333, 0.4878], ["C", 0.5, 0.3333, 0.4878], ["C", 0.6667, 0.6667, 0.4878], ["C", 0.8333, 0.0, 0.4878], ["C", 0.6667, 0.1667, 0.4878], ["C", 0.8333, 0.5, 0.4878], ["C", 0.0, 0.8333, 0.4878], ["C", 0.0, 0.3333, 0.4878], ["Si", 0.1667, 0.6667, 0.4455], ["Si", 0.3333, 0.0, 0.4455], ["Si", 0.1667, 0.1667, 0.4455], ["Si", 0.3333, 0.5, 0.4455], ["Si", 0.5, 0.8333, 0.4455], ["Si", 0.5, 0.3333, 0.4455], ["Si", 0.6667, 0.6667, 0.4455], ["Si", 0.8333, 0.0, 0.4455], ["Si", 0.6667, 0.1667, 0.4455], ["Si", 0.8333, 0.5, 0.4455], ["Si", 0.0, 0.8333, 0.4455], ["Si", 0.0, 0.3333, 0.4455], ["C", 1.0, 0.5, 0.4315], ["C", 0.1667, 0.8333, 0.4315], ["C", 0.0, 0.0, 0.4315], ["C", 0.1667, 0.3333, 0.4315], ["C", 0.3333, 0.6667, 0.4315], ["C", 0.3333, 0.1667, 0.4315], ["C", 0.5, 0.5, 0.4315], ["C", 0.6667, 0.8333, 0.4315], ["C", 0.5, 1.0, 0.4315], ["C", 0.6667, 0.3333, 0.4315], ["C", 0.8333, 0.6667, 0.4315], ["C", 0.8333, 0.1667, 0.4315], ["Si", 1.0, 0.5, 0.389], ["Si", 0.1667, 0.8333, 0.389], ["Si", 0.0, 0.0, 0.389], ["Si", 0.1667, 0.3333, 0.389], ["Si", 0.3333, 0.6667, 0.389], ["Si", 0.3333, 0.1667, 0.389], ["Si", 0.5, 0.5, 0.389], ["Si", 0.6667, 0.8333, 0.389], ["Si", 0.5, 1.0, 0.389], ["Si", 0.6667, 0.3333, 0.389], ["Si", 0.8333, 0.6667, 0.389], ["Si", 0.8333, 0.1667, 0.389], ["C", 0.1667, 0.6667, 0.3748], ["C", 0.3333, 0.0, 0.3748], ["C", 0.1667, 0.1667, 0.3748], ["C", 0.3333, 0.5, 0.3748], ["C", 0.5, 0.8333, 0.3748], ["C", 0.5, 0.3333, 0.3748], ["C", 0.6667, 0.6667, 0.3748], ["C", 0.8333, 0.0, 0.3748], ["C", 0.6667, 0.1667, 0.3748], ["C", 0.8333, 0.5, 0.3748], ["C", 0.0, 0.8333, 0.3748], ["C", 0.0, 0.3333, 0.3748], ["H", 0.1667, 0.6667, 0.3508], ["H", 0.3333, 0.0, 0.3508], ["H", 0.1667, 0.1667, 0.3508], ["H", 0.3333, 0.5, 0.3508], ["H", 0.5, 0.8333, 0.3508], ["H", 0.5, 0.3333, 0.3508], ["H", 0.6667, 0.6667, 0.3508], ["H", 0.8333, 0.0, 0.3508], ["H", 0.6667, 0.1667, 0.3508], ["H", 0.8333, 0.5, 0.3508], ["H", 0.0, 0.8333, 0.3508], ["H", 0.0, 0.3333, 0.3508], ["Si", 0.9969, 0.4988, 0.0003], ["Si", 0.1644, 0.8313, 0.0001], ["Si", 0.0009, 0.0039, 0.999], ["Si", 0.1653, 0.3331, 0.9993], ["Si", 0.3322, 0.6648, 0.9992], ["Si", 0.3327, 0.1662, 0.9999], ["Si", 0.4976, 0.4982, 0.0004], ["Si", 0.6659, 0.8313, 0.9984], ["Si", 0.4965, 0.9968, 1.0], ["Si", 0.6621, 0.3333, 0.0002], ["Si", 0.834, 0.6678, 0.0004], ["Si", 0.8325, 0.1672, 0.9994], ["C", 0.1655, 0.6648, 0.0137], ["C", 0.332, 0.9987, 0.0139], ["C", 0.1664, 0.1672, 0.0134], ["C", 0.331, 0.4992, 0.0137], ["C", 0.4992, 0.8318, 0.0133], ["C", 0.4978, 0.3327, 0.0144], ["C", 0.6657, 0.666, 0.0137], ["C", 0.8322, 0.0002, 0.0129], ["C", 0.6646, 0.1656, 0.0131], ["C", 0.8306, 0.4993, 0.0141], ["C", 0.0005, 0.8364, 0.0137], ["C", 0.9983, 0.3322, 0.0137], ["Si", 0.1667, 0.6661, 0.0563], ["Si", 0.3331, 0.9996, 0.0563], ["Si", 0.1664, 0.1665, 0.0562], ["Si", 0.3325, 0.4998, 0.0563], ["Si", 0.4999, 0.8328, 0.0561], ["Si", 0.4997, 0.3334, 0.0566], ["Si", 0.6664, 0.6667, 0.0562], ["Si", 0.833, 0.9999, 0.056], ["Si", 0.6663, 0.1663, 0.0562], ["Si", 0.8325, 0.4998, 0.0565], ["Si", 0.0003, 0.8344, 0.0563], ["Si", 0.9996, 0.3328, 0.0563], ["C", 0.1667, 0.5, 0.0705], ["C", 0.3333, 0.8333, 0.0705], ["C", 0.1667, 1.0, 0.0705], ["C", 0.3333, 0.3333, 0.0705], ["C", 0.5, 0.6667, 0.0705], ["C", 0.5, 0.1667, 0.0705], ["C", 0.6667, 0.5, 0.0705], ["C", 0.8333, 0.8333, 0.0705], ["C", 0.6667, 1.0, 0.0705], ["C", 0.8333, 0.3333, 0.0705], ["C", 0.0, 0.6667, 0.0705], ["C", 0.0, 0.1667, 0.0705], ["Si", 0.1667, 0.5, 0.113], ["Si", 0.3333, 0.8333, 0.113], ["Si", 0.1667, 1.0, 0.113], ["Si", 0.3333, 0.3333, 0.113], ["Si", 0.5, 0.6667, 0.113], ["Si", 0.5, 0.1667, 0.113], ["Si", 0.6667, 0.5, 0.113], ["Si", 0.8333, 0.8333, 0.113], ["Si", 0.6667, 1.0, 0.113], ["Si", 0.8333, 0.3333, 0.113], ["Si", 0.0, 0.6667, 0.113], ["Si", 0.0, 0.1667, 0.113], ["C", 0.1667, 0.6667, 0.1272], ["C", 0.3333, 0.0, 0.1272], ["C", 0.1667, 0.1667, 0.1272], ["C", 0.3333, 0.5, 0.1272], ["C", 0.5, 0.8333, 0.1272], ["C", 0.5, 0.3333, 0.1272], ["C", 0.6667, 0.6667, 0.1272], ["C", 0.8333, 0.0, 0.1272], ["C", 0.6667, 0.1667, 0.1272], ["C", 0.8333, 0.5, 0.1272], ["C", 0.0, 0.8333, 0.1272], ["C", 0.0, 0.3333, 0.1272], ["Si", 0.1667, 0.6667, 0.1695], ["Si", 0.3333, 0.0, 0.1695], ["Si", 0.1667, 0.1667, 0.1695], ["Si", 0.3333, 0.5, 0.1695], ["Si", 0.5, 0.8333, 0.1695], ["Si", 0.5, 0.3333, 0.1695], ["Si", 0.6667, 0.6667, 0.1695], ["Si", 0.8333, 0.0, 0.1695], ["Si", 0.6667, 0.1667, 0.1695], ["Si", 0.8333, 0.5, 0.1695], ["Si", 0.0, 0.8333, 0.1695], ["Si", 0.0, 0.3333, 0.1695], ["C", 1.0, 0.5, 0.1835], ["C", 0.1667, 0.8333, 0.1835], ["C", 0.0, 0.0, 0.1835], ["C", 0.1667, 0.3333, 0.1835], ["C", 0.3333, 0.6667, 0.1835], ["C", 0.3333, 0.1667, 0.1835], ["C", 0.5, 0.5, 0.1835], ["C", 0.6667, 0.8333, 0.1835], ["C", 0.5, 1.0, 0.1835], ["C", 0.6667, 0.3333, 0.1835], ["C", 0.8333, 0.6667, 0.1835], ["C", 0.8333, 0.1667, 0.1835], ["Si", 1.0, 0.5, 0.226], ["Si", 0.1667, 0.8333, 0.226], ["Si", 0.0, 0.0, 0.226], ["Si", 0.1667, 0.3333, 0.226], ["Si", 0.3333, 0.6667, 0.226], ["Si", 0.3333, 0.1667, 0.226], ["Si", 0.5, 0.5, 0.226], ["Si", 0.6667, 0.8333, 0.226], ["Si", 0.5, 1.0, 0.226], ["Si", 0.6667, 0.3333, 0.226], ["Si", 0.8333, 0.6667, 0.226], ["Si", 0.8333, 0.1667, 0.226], ["C", 0.1667, 0.6667, 0.2402], ["C", 0.3333, 0.0, 0.2402], ["C", 0.1667, 0.1667, 0.2402], ["C", 0.3333, 0.5, 0.2402], ["C", 0.5, 0.8333, 0.2402], ["C", 0.5, 0.3333, 0.2402], ["C", 0.6667, 0.6667, 0.2402], ["C", 0.8333, 0.0, 0.2402], ["C", 0.6667, 0.1667, 0.2402], ["C", 0.8333, 0.5, 0.2402], ["C", 0.0, 0.8333, 0.2402], ["C", 0.0, 0.3333, 0.2402], ["H", 0.1667, 0.6667, 0.2642], ["H", 0.3333, 0.0, 0.2642], ["H", 0.1667, 0.1667, 0.2642], ["H", 0.3333, 0.5, 0.2642], ["H", 0.5, 0.8333, 0.2642], ["H", 0.5, 0.3333, 0.2642], ["H", 0.6667, 0.6667, 0.2642], ["H", 0.8333, 0.0, 0.2642], ["H", 0.6667, 0.1667, 0.2642], ["H", 0.8333, 0.5, 0.2642], ["H", 0.0, 0.8333, 0.2642], ["H", 0.0, 0.3333, 0.2642], ["O", 0.437, 0.8956, 0.8532], ["O", 0.3372, 0.9905, 0.9129], ["Hf", 0.7248, 0.0164, 0.6803], ["O", 0.396, 0.5386, 0.8934], ["Hf", 0.0415, 0.5232, 0.7567], ["O", 0.5309, 0.5214, 0.7137], ["O", 0.6543, 0.3269, 0.9629], ["O", 0.6066, 0.0233, 0.7174], ["O", 0.3766, 0.1337, 0.7808], ["O", 0.9412, 0.8432, 0.8949], ["O", 0.4875, 0.8167, 0.912], ["Hf", 0.6341, 0.8921, 0.7478], ["O", 0.2447, 0.5667, 0.7678], ["N", 0.716, 0.7661, 0.8516], ["Hf", 0.8692, 0.9635, 0.8641], ["O", 0.963, 0.2979, 0.7657], ["O", 0.8334, 0.6737, 0.652], ["Sr", 0.1907, 0.9135, 0.8651], ["O", 0.7935, 0.597, 0.7074], ["Hf", 0.8803, 0.912, 0.798], ["O", 0.9948, 0.0128, 0.961], ["O", 0.8173, 0.6944, 0.7942], ["Hf", 0.5062, 0.109, 0.7522], ["O", 0.3791, 0.4142, 0.8273], ["O", 0.6503, 0.8012, 0.7896], ["O", 0.3093, 0.1381, 0.6527], ["Hf", 0.1359, 0.9963, 0.676], ["O", 0.338, 0.9893, 0.7258], ["O", 0.186, 0.3837, 0.7157], ["Hf", 0.2396, 0.4962, 0.8107], ["N", 0.0818, 0.0284, 0.7758], ["Hf", 0.1478, 0.9241, 0.7457], ["Hf", 0.293, 0.8082, 0.9338], ["Hf", 0.9067, 0.2523, 0.8104], ["O", 0.6831, 0.5021, 0.8387], ["O", 0.1669, 0.823, 0.9636], ["Hf", 0.2471, 0.1856, 0.8029], ["O", 0.5349, 0.5212, 0.7724], ["Hf", 0.4984, 0.6322, 0.9333], ["Hf", 0.3696, 0.6946, 0.8697], ["O", 0.0629, 0.8184, 0.705], ["Hf", 0.8291, 0.3698, 0.9349], ["O", 0.8499, 0.0143, 0.7605], ["O", 0.0125, 0.9701, 0.8354], ["Hf", 0.788, 0.6379, 0.8754], ["O", 0.3408, 0.1679, 0.9636], ["O", 0.2454, 0.3233, 0.77], ["Sr", 0.3624, 0.8159, 0.6908], ["Hf", 0.6699, 0.6792, 0.6805], ["Hf", 0.9623, 0.6311, 0.6809], ["O", 0.7291, 0.8533, 0.7096], ["O", 0.1438, 0.2088, 0.8956], ["Hf", 0.3292, 0.3222, 0.8724], ["O", 0.1557, 0.3262, 0.9625], ["O", 0.8536, 0.1843, 0.6517], ["O", 0.4908, 0.4987, 0.9639], ["Hf", 0.6557, 0.9951, 0.9326], ["O", 0.6562, 0.1753, 0.9171], ["O", 0.1825, 0.5202, 0.8544], ["Hf", 0.3682, 0.5058, 0.7408], ["O", 0.161, 0.3281, 0.6518], ["O", 0.4927, 0.9891, 0.962], ["O", 0.8355, 0.0165, 0.9105], ["O", 0.9211, 0.1688, 0.705], ["Sr", 0.5024, 0.3085, 0.6838], ["O", 0.8592, 0.3616, 0.8422], ["Hf", 0.0029, 0.5032, 0.8742], ["O", 0.5946, 0.3084, 0.7347], ["O", 0.4522, 0.7175, 0.7319], ["O", 0.8258, 0.468, 0.7701], ["O", 0.5233, 0.5158, 0.6529], ["Hf", 0.4706, 0.1825, 0.9306], ["O", 0.2965, 0.1586, 0.8463], ["O", 0.6875, 0.3484, 0.6529], ["O", 0.1394, 0.0867, 0.7155], ["Hf", 0.8501, 0.8269, 0.9364], ["O", 0.1939, 0.6872, 0.8975], ["Hf", 0.6859, 0.51, 0.7463], ["O", 0.3411, 0.6702, 0.9616], ["O", 0.8301, 0.169, 0.9611], ["O", 0.9916, 0.9965, 0.651], ["N", 0.6725, 0.8372, 0.6538], ["O", 0.8465, 0.6829, 0.9639], ["Hf", 0.0291, 0.2048, 0.9301], ["O", 0.0902, 0.7317, 0.762], ["O", 0.9741, 0.3417, 0.9096], ["O", 0.9999, 0.4966, 0.652], ["Hf", 0.0402, 0.3529, 0.6815], ["O", 0.3177, 0.6565, 0.6527], ["N", 0.7982, 0.0433, 0.828], ["Hf", 0.5718, 0.9082, 0.819], ["O", 0.02, 0.5148, 0.7095], ["O", 0.6798, 0.6608, 0.9137], ["Hf", 0.8704, 0.549, 0.815], ["O", 0.0931, 0.2728, 0.8205], ["O", 0.5368, 0.0052, 0.6548], ["Hf", 0.586, 0.6097, 0.8162], ["O", 0.4647, 0.3114, 0.9003], ["N", 0.5668, 0.0001, 0.7801], ["O", 0.1447, 0.8202, 0.6531], ["N", 0.9734, 0.6579, 0.8528], ["O", 0.8414, 0.5035, 0.903], ["N", 0.4307, 0.676, 0.8254], ["Hf", 0.0461, 0.1782, 0.7437], ["O", 0.0419, 0.5051, 0.8041], ["O", 0.9817, 0.4899, 0.9639], ["N", 0.6684, 0.8319, 0.959]]}, "definitions": "The barrier for holes is the channel's valence edge less the insulator's, and that for electrons is the insulator's conduction edge less the channel's. By our own rule, the glass's valence edge passes over one filled level for every 20 anions, which in oxides usually puts it 0.2 to 0.7 eV under the highest, and with nitrogen can put it further. Its conduction edge passes over up to as many empty levels that are spread over fewer than ten atoms.", "run_times": ["r²SCAN and HSE06 on the channel's crystal (8 atoms): 8 s on 16 vCPUs (Intel Xeon).", "melt, quench and vibrations of the glass with PET-MAD, 6 runs (101 atoms): 3,575 to 3,692 s each on 4 vCPUs (AMD EPYC).", "r²SCAN relaxation of the glass in the DFT code, 6 runs (101 atoms): 196 to 659 s each on 16 vCPUs (AMD EPYC, Intel Xeon).", "levels of the glass in the DFT code, once with HSE06 and twice with dielectric-dependent PBE0, 6 runs (101 atoms): 480 to 1,556 s each on 16 vCPUs (AMD EPYC, Intel Xeon).", "melt and quench of the insulator on the channel with PET-MAD, 10 runs (275 atoms): 1,076 to 1,880 s each on 16 vCPUs (AMD EPYC).", "r²SCAN relaxation of the stack in the DFT code, 10 runs (371 atoms): 205 to 982 s each on 16 vCPUs (AMD EPYC, Intel Xeon)."]}